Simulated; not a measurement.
{"series": "Films of Cr2AlB2 (space group Cmmm) with diffuse faces", "what_changes": "the face and the current's direction", "about": "These values are gathered from the members' own records, and the series may have further members that aren't given here. A pair of members is compared in the methods that have both. The methods disagree on it if two put it in opposite orders, each by more than any stated margin, and it's otherwise too close to tell if one is within that margin. Signs are counted likewise. A percentage is null where the mean size is within the margin. Agreement between methods doesn't show that they're right.", "quantities": [{"quantity": "the resistivity at 10 nm and 295 K, in µΩ cm", "methods_and_checks": ["Plane-wave PAW DFT, on perfect crystals, each at its functional's own 0 K lattice. Each film or square line is a flawless single crystal at 295 K, with the bulk's bands, and with walls that are assumed to scatter every electron diffusely. Grain boundaries, liners, surface states and confinement are left out, so the narrowest widths only show that model's limit. It's solved in the relaxation-time approximation, in which each state takes the transport time of the nearest patch of the Fermi surface in the bulk's full Boltzmann solution for scattering by phonons. A mean is over 192 evenly spread orientations, as for long grains in series. This model passed its lab check on elemental metals' films. With diffuse faces the main method differed from 16 measured rises in resistivity of thin single-crystal films, of 6 elemental metals and nearly all from one laboratory, by 39% on average (12 too low), where our limit for passing is 50%, and gave about half of the one magnet's. It differed from 12 less certain values by a factor of 1.5 on average. An earlier study of this model missed a stricter limit on more films. Lines are unchecked. No compound has a firm check. The indices count a conventional cell whose a, b and c are 2.91, 10.99 and 2.91 Å. It came out as an ordered magnet in r²SCAN, and is taken as fully ordered there. Its ordering temperature wasn't calculated. Our search can't find a magnetic order that needs a wider cell, or that is lower only once its own lattice has relaxed. In r²SCAN the program warned of a soft open shell, so its phonons, imaginary ones included, may be artefacts. In r²SCAN the program warned that its electronic state is probably unstable or nearly so, and so its phonons and resistivity may be far off. In r²SCAN the program warned that its phonons hadn't converged with their meshes. Its lattice has imaginary harmonic phonons at 295 K in r²SCAN, of up to 39i meV. Whether the real crystal keeps this structure wasn't calculated."], "members": [{"member": "(001), with the current along [100]"}, {"member": "(001), with the current at right angles to [100]"}, {"member": "(100), with the current along [001]"}, {"member": "(100), with the current at right angles to [001]"}, {"member": "(010), with the current along [100]"}, {"member": "(010), with the current at right angles to [100]"}, {"member": "(110), with the current along [001]"}, {"member": "(110), with the current at right angles to [001]"}, {"member": "(101), with the current along [10-1]"}, {"member": "(101), with the current at right angles to [10-1]"}, {"member": "(011), with the current along [100]"}, {"member": "(011), with the current at right angles to [100]"}, {"member": "(111), with the current along [10-1]"}, {"member": "(111), with the current at right angles to [10-1]"}]}]}